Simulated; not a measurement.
{"formula": "Te", "space_group": "P6_3mc", "property": "Bader charges", "method": {"name": "r²SCAN+rVV10, with Bader's analysis of the density", "program": "our DFT code", "known_error": "In our tests on over 100 crystals, our DFT code's and VASP's mean charges of an element differed by 0.01 e in the median, and by about 0.3 e at most, in perchlorates, where our DFT code's match a calculation with all the electrons."}, "notes": ["Sites are numbered by element in the order of the structure's list, and are given only where an element's atoms differ by 0.05 e or more.", "A Bader charge is not an oxidation state: in a salt it's usually smaller, and in an alloy it also counts how the atoms share the space.", "Our own script averages the atoms' charges, and gives any maximum of the density on a bond between two like atoms of a non-metal or metalloid to those atoms.", "The values leave out spin–orbit coupling.", "The remaining notes are on the crystal's structure and ground state.", "The ground state's two gaps alone don't show whether spin–orbit coupling has inverted the bands."], "caution": "The crystal's structure or ground state is in some doubt; see the notes after the results.", "values": {"mean_charges_e": {"Te": 0.0}, "charges_of_unlike_sites_e": {"Te1": -0.2, "Te2": 0.4, "Te3": -0.19}, "mean_basin_volumes_Å3": {"Te": 33.6}}, "structure": {"cell": {"a": 4.197, "c": 13.209}, "sites": [["Te", "2a", 0, 0, 0], ["Te", "2b", "1/3", "2/3", 0.1393], ["Te", "2b", "1/3", "2/3", 0.7782]], "relaxed_in": "r²SCAN+rVV10", "starting_structure": "a calculated one from the Open Quantum Materials Database"}, "ground_state": {"method": "r²SCAN+rVV10", "program": "our DFT code", "energy_above_hull_meV_per_atom": 82, "magnetic_order": "none"}, "notes_on_the_results": {"notes": ["The remaining notes are on the crystal's structure and ground state.", "The crystal lies 82 meV per atom above another structure of this formula, a measured one (COD 9008580) in space group P3_221, whose strongest bonds, judged by their lengths, form chains.", "In r²SCAN+rVV10, a gap as narrow as this crystal's is often half the real one, or less."]}, "run_times": {"this_property": ["Our DFT code, r²SCAN+rVV10 single point with Bader charges (6 atoms, 243 k-points): 25 s on 4 vCPUs (Intel Xeon)."]}}